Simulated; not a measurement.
{"formula": "Cr2O2(PO4)(P2O7)", "space_group": "P2_1/c", "property": "band gap", "method": {"name": "HSE06, without phonons or spin–orbit coupling", "program": "dft", "known_error": "In our tests HSE06 and r²SCAN disagreed on which magnets are half-metals, as on Co₂MnSi and Co₂FeSi, and we have no test of one spin's gap against measurement."}, "notes": ["HSE06 exaggerates a metal's splitting of the spins, and can make a half-metal of one that really has no such gap, or no moments.", "The calculation keeps the crystal's symmetry, so it could miss a gap that needs orbitals or charges to order, or atoms to pair.", "The remaining notes are on the crystal's structure and ground state.", "r²SCAN+U can choose the wrong magnetic order, or give one to a crystal that really has none."], "caution": "The crystal's structure or ground state is in some doubt; see the notes after the results.", "values": {"band_gap_eV": 0.0, "gap_of_one_spin_eV": 4.07, "sizes_of_the_largest_moments_within_atomic_spheres_μB": {"Cr": 0.94, "O": 0.36}}, "structure": {"cell": {"a": 6.114, "b": 21.396, "c": 8.427, "beta": 125.98}, "sites": [["Cr", "4e", 0.0562, 0.0635, 0.2878], ["Cr", "4e", 0.2418, 0.7116, 0.956], ["P", "4e", 0.0392, 0.5827, 0.6514], ["P", "4e", 0.1459, 0.2044, 0.4231], ["P", "4e", 0.4805, 0.1024, 0.2099], ["O", "4e", 0.011, 0.7369, 0.6937], ["O", "4e", 0.0259, 0.0195, 0.7997], ["O", "4e", 0.0637, 0.1506, 0.2764], ["O", "4e", 0.0727, 0.1896, 0.5651], ["O", "4e", 0.1514, 0.5746, 0.5337], ["O", "4e", 0.2041, 0.6223, 0.8313], ["O", "4e", 0.2107, 0.0541, 0.5102], ["O", "4e", 0.2516, 0.1161, 0.9858], ["O", "4e", 0.2882, 0.7231, 0.5469], ["O", "4e", 0.2958, 0.5679, 0.2794], ["O", "4e", 0.3636, 0.0589, 0.286], ["O", "4e", 0.4432, 0.6669, 0.1972], ["O", "4e", 0.4504, 0.2143, 0.5482]], "relaxed_in": "r²SCAN+U (U = 1 eV on Cr)", "starting_structure": "a calculated one from the Alexandria database"}, "ground_state": {"method": "r²SCAN+U", "program": "dft", "energy_above_hull_meV_per_atom": 97, "band_gap_eV": 0.0, "magnetic_order": "ferromagnetic"}, "notes_on_the_results": {"notes": ["It is a half-metal in HSE06: the minority spin has a gap of 4.07 eV, with the Fermi level about 0.6 eV above the gap's lower edge.", "In r²SCAN+U it is a half-metal too.", "The remaining notes are on the crystal's structure and ground state.", "The ground state's Fermi level lies about 0.3 eV below a gap of about 1.1 eV, with 4 holes between them for every 72 atoms.", "The crystal comes out as a metal with its U, which suits insulators: a U favours moments, and an order of charges or orbitals that would open a gap can be missed."]}, "run_times": {"this_property": ["HSE06 single point with band energies, 2 runs (72 atoms, 6 k-points, bands at 13 k-points, spin-polarised): 3.3 to 6.2 min each on 32 vCPUs (Intel Xeon).", "PBEsol+U single point, 2 runs (72 atoms, 6 k-points, spin-polarised): 10 to 12 s each on 16 vCPUs.", "PBEsol+U search for the lowest filling of the orbitals (72 atoms, 6 k-points, spin-polarised, light settings): 99 s on 16 vCPUs (AMD EPYC).", "Together these used 5.6 vCPU-hours."]}}